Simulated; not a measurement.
{"material": "amorphous B₀.₅Si₀.₅O₁.₀₇N₀.₄₆ on Ge", "family": "amorphous insulators on silicon, germanium and other cubic channels", "design": {"channel": "Ge", "host": "B", "guest": "Si", "share": 0.5, "nitrogen": 0.3}, "what": "one periodic stack of amorphous B₀.₅Si₀.₅O₁.₀₇N₀.₄₆ and Ge(001), with two interfaces", "formula": "B32Ge88N34O77Si32", "method": "A stack is periodic, with two abrupt interfaces on Ge(001), and has no native oxide, interlayer, hydrogen or fixed charge. The insulator has just enough extra anions to take the electrons of the faces' cut bonds. The insulator was melted and quenched between the faces by the learned potential PET-MAD, with every mass set to 25 u, under restraints that keep the channel whole, its back bonds free of anions, the anions apart and the film unpolarised. Then r²SCAN relaxed it for up to about eight steps at one k-point, with the channel's inner planes held, and lined up the two sides by the potentials at their atoms. The insulator's edges are medians over 6 cells of the glass alone, which PET-MAD quenched and r²SCAN relaxed. They are from PBE0 with 1/ε∞ of exact exchange, in one snapshot of PET-MAD's zero-point and 300 K vibrations. The channel's edges are HSE06's at r²SCAN's lattice, with the valence edge raised as spin–orbit coupling raises r²SCAN's. The code is our DFT code, but for the channel's lattice and spin–orbit shift and the glass's ε∞, which are VASP's.", "check_against_measurements": {"summary": "This method failed its check, against internal photoemission from one group on 12 channels and photoemission from seven groups on silicon. Between channels, a change in the insulator's conduction edge over the channel's valence edge was 0.68 eV off (root mean square), where 0.5 was allowed and predicting no change gives 0.70. A change of insulator was 0.69 eV off for electrons, against 0.64, and 0.87 for holes, against 0.92. Without silica, both were about twice as far off as predicting no change. Against internal photoemission, the conduction edges of insulators other than silica lay 0.5 eV too low on silicon, on average, and 0.5 eV too high on germanium. Barriers for holes were 0.7 eV too high on average, and Al₂O₃'s and HfO₂'s on silicon 0.9 to 2.3 eV too high. Nine of the alloy channels weren't compared, SiGe among them. The channel's gap, which the barrier for electrons subtracts, is unchecked, as are the density, the permittivity and the bonds.", "properties": {}}, "caveats": ["The potential feels no long-range field, and it sets where the ions near the interface end up, and so the interface's dipole. Melting eight pairs again in r²SCAN moved their mean barriers by up to 0.7 eV, and the standard errors leave that out.", "A stack has a gap if r²SCAN gives it over 0.3 eV at its one k-point. The others are averaged in, and the mean is unsound if they are the majority.", "By our own rule, a cell is partly crystallised if its cations' strongest Bragg peak is over half a perfect crystal's. Glassy ones have 0.15 to 0.4 of it, and some lie between.", "The hybrid's gaps of these glasses can miss those of real films by about 2 eV either way. Silica's is 9.9 eV against a measured 8.9 (Afanas'ev and Stesmans, 2000)."], "this_stack": {"electron_barrier_ev": null, "hole_barrier_ev": null, "r2scan_gap_at_one_k_point_ev": 0.062}, "mean_of_all_stacks": {"electron_barrier_ev": null, "hole_barrier_ev": null, "percent_with_a_gap": 0.0}, "partly_crystallised": false, "strongest_bragg_peak_of_the_cations": 0.132, "mean_atom_of_the_channel_faces": {"bonds_to_insulator_anions": 1.75, "bonds_to_insulator_cations": 0.125, "bonds_along_the_face": 0.0, "share_with_under_four_bonds": 0.312}, "largest_force_left_ev_angstrom": 0.059, "quench_ps": 13.8, "structure_from_learned_potential": {"lattice_angstrom": [[11.361, 0.0, 0.0], [0.0, 11.361, 0.0], [0.0, 0.0, 34.635]], "sites_fractional": [["Ge", 0.9947, 0.9957, 0.4261], ["Ge", 0.2869, 0.28, 0.4107], ["Ge", 0.983, 0.4774, 0.4097], ["Ge", 0.2859, 0.7942, 0.4087], ["Ge", 0.4886, 0.0018, 0.4038], ["Ge", 0.7822, 0.2807, 0.3996], ["Ge", 0.4951, 0.4835, 0.4243], ["Ge", 0.7826, 0.7719, 0.4143], ["Ge", 0.1404, 0.385, 0.3708], ["Ge", 0.3671, 0.1304, 0.3649], ["Ge", 0.1218, 0.8906, 0.3726], ["Ge", 0.3878, 0.6257, 0.3747], ["Ge", 0.6175, 0.3885, 0.3695], ["Ge", 0.889, 0.1119, 0.3723], ["Ge", 0.6339, 0.8768, 0.3716], ["Ge", 0.8813, 0.6306, 0.3701], ["Ge", 0.0074, 0.2505, 0.3308], ["Ge", 0.2446, 0.9999, 0.3272], ["Ge", 0.0088, 0.7557, 0.3297], ["Ge", 0.2591, 0.5112, 0.3294], ["Ge", 0.5033, 0.2534, 0.3279], ["Ge", 0.7545, 0.0033, 0.3291], ["Ge", 0.5062, 0.7495, 0.3304], ["Ge", 0.752, 0.5048, 0.3287], ["Ge", 0.125, 0.125, 0.287], ["Ge", 0.375, 0.375, 0.287], ["Ge", 0.125, 0.625, 0.287], ["Ge", 0.375, 0.875, 0.287], ["Ge", 0.625, 0.125, 0.287], ["Ge", 0.875, 0.375, 0.287], ["Ge", 0.625, 0.625, 0.287], ["Ge", 0.875, 0.875, 0.287], ["Ge", 0.0, 0.0, 0.246], ["Ge", 0.25, 0.25, 0.246], ["Ge", 0.0, 0.5, 0.246], ["Ge", 0.25, 0.75, 0.246], ["Ge", 0.5, 0.0, 0.246], ["Ge", 0.75, 0.25, 0.246], ["Ge", 0.5, 0.5, 0.246], ["Ge", 0.75, 0.75, 0.246], ["Ge", 0.125, 0.375, 0.205], ["Ge", 0.375, 0.125, 0.205], ["Ge", 0.125, 0.875, 0.205], ["Ge", 0.375, 0.625, 0.205], ["Ge", 0.625, 0.375, 0.205], ["Ge", 0.875, 0.125, 0.205], ["Ge", 0.625, 0.875, 0.205], ["Ge", 0.875, 0.625, 0.205], ["Ge", 0.0, 0.25, 0.164], ["Ge", 0.25, 0.0, 0.164], ["Ge", 0.0, 0.75, 0.164], ["Ge", 0.25, 0.5, 0.164], ["Ge", 0.5, 0.25, 0.164], ["Ge", 0.75, 0.0, 0.164], ["Ge", 0.5, 0.75, 0.164], ["Ge", 0.75, 0.5, 0.164], ["Ge", 0.125, 0.125, 0.123], ["Ge", 0.375, 0.375, 0.123], ["Ge", 0.125, 0.625, 0.123], ["Ge", 0.375, 0.875, 0.123], ["Ge", 0.625, 0.125, 0.123], ["Ge", 0.875, 0.375, 0.123], ["Ge", 0.625, 0.625, 0.123], ["Ge", 0.875, 0.875, 0.123], ["Ge", 0.0031, 0.9972, 0.0836], ["Ge", 0.2492, 0.2538, 0.0778], ["Ge", 0.0043, 0.4991, 0.0816], ["Ge", 0.2458, 0.753, 0.0812], ["Ge", 0.5018, 0.0005, 0.0818], ["Ge", 0.7506, 0.2496, 0.0833], ["Ge", 0.4987, 0.4992, 0.0808], ["Ge", 0.748, 0.7562, 0.082], ["Ge", 0.1139, 0.3782, 0.034], ["Ge", 0.397, 0.139, 0.0399], ["Ge", 0.125, 0.8855, 0.0395], ["Ge", 0.3712, 0.6283, 0.0404], ["Ge", 0.6242, 0.3671, 0.0419], ["Ge", 0.8714, 0.1147, 0.0463], ["Ge", 0.6182, 0.8693, 0.0386], ["Ge", 0.8869, 0.6405, 0.0451], ["Ge", 0.9881, 0.2235, 0.9991], ["Ge", 0.2898, 0.9852, 0.0058], ["Ge", 0.9914, 0.7653, 0.9965], ["Ge", 0.2129, 0.5458, 0.9976], ["Ge", 0.5237, 0.2505, 0.9895], ["Ge", 0.7309, 0.019, 0.002], ["Ge", 0.4905, 0.7512, 0.9931], ["Ge", 0.7656, 0.503, 0.0115], ["O", 0.7668, 0.3008, 0.7273], ["B", 0.615, 0.8576, 0.7896], ["O", 0.1118, 0.3774, 0.7221], ["O", 0.4394, 0.6949, 0.6095], ["B", 0.7249, 0.2602, 0.5938], ["Si", 0.7166, 0.4843, 0.5639], ["N", 0.4233, 0.7163, 0.7805], ["B", 0.8358, 0.9049, 0.9353], ["Si", 0.2271, 0.7842, 0.8645], ["B", 0.2684, 0.2127, 0.4843], ["Si", 0.7042, 0.2271, 0.8097], ["B", 0.0198, 0.9315, 0.5865], ["Si", 0.4857, 0.45, 0.8641], ["O", 0.5528, 0.9084, 0.6918], ["O", 0.2094, 0.3631, 0.9188], ["O", 0.9463, 0.8276, 0.8433], ["O", 0.0086, 0.5987, 0.847], ["N", 0.5505, 0.6862, 0.4986], ["O", 0.6837, 0.9337, 0.7655], ["Si", 0.9699, 0.1809, 0.5864], ["O", 0.1435, 0.7703, 0.6614], ["B", 0.0881, 0.3616, 0.9142], ["Si", 0.5055, 0.7956, 0.7155], ["O", 0.1955, 0.441, 0.8464], ["O", 0.1049, 0.14, 0.9785], ["B", 0.1474, 0.7037, 0.9398], ["N", 0.818, 0.4995, 0.9602], ["Si", 0.384, 0.6836, 0.8272], ["N", 0.2431, 0.2376, 0.5237], ["O", 0.6349, 0.715, 0.6266], ["Si", 0.0988, 0.1614, 0.8731], ["Si", 0.0306, 0.1381, 0.6674], ["Si", 0.2054, 0.7953, 0.7026], ["B", 0.2767, 0.9382, 0.5216], ["N", 0.044, 0.8134, 0.5876], ["O", 0.3748, 0.8601, 0.9963], ["Si", 0.0348, 0.9363, 0.8318], ["B", 0.7131, 0.5694, 0.952], ["B", 0.4769, 0.8171, 0.8815], ["Si", 0.6705, 0.6085, 0.4849], ["Si", 0.2, 0.2604, 0.6162], ["O", 0.6313, 0.5181, 0.4491], ["O", 0.967, 0.2338, 0.6986], ["O", 0.774, 0.1298, 0.78], ["N", 0.3793, 0.8019, 0.8598], ["N", 0.583, 0.5555, 0.5801], ["Si", 0.1073, 0.7073, 0.6192], ["B", 0.1808, 0.0436, 0.7221], ["O", 0.1642, 0.8992, 0.8469], ["Si", 0.9661, 0.7616, 0.5459], ["Si", 0.3364, 0.1547, 0.5532], ["Si", 0.1734, 0.8175, 0.4901], ["Si", 0.7002, 0.8051, 0.8722], ["O", 0.8034, 0.685, 0.7292], ["Si", 0.1376, 0.3358, 0.5419], ["O", 0.1326, 0.0869, 0.9109], ["B", 0.8433, 0.9958, 0.6878], ["O", 0.6415, 0.0594, 0.6534], ["N", 0.8276, 0.0536, 0.7246], ["N", 0.2393, 0.3111, 0.7811], ["B", 0.7008, 0.568, 0.8808], ["Si", 0.3219, 0.6648, 0.7441], ["Si", 0.8879, 0.8094, 0.4853], ["N", 0.3597, 0.7632, 0.7074], ["O", 0.3752, 0.1547, 0.4773], ["Si", 0.2676, 0.3266, 0.83], ["Si", 0.5588, 0.3027, 0.5359], ["N", 0.8043, 0.0176, 0.9526], ["N", 0.6225, 0.322, 0.7781], ["O", 0.2595, 0.0207, 0.9571], ["O", 0.6701, 0.6027, 0.918], ["O", 0.558, 0.109, 0.4351], ["O", 0.4613, 0.5798, 0.8454], ["O", 0.2319, 0.6663, 0.6012], ["B", 0.8866, 0.7241, 0.7538], ["B", 0.7532, 0.025, 0.7573], ["Si", 0.1324, 0.5575, 0.8272], ["N", 0.9686, 0.6142, 0.5556], ["Si", 0.4997, 0.2632, 0.8], ["O", 0.0328, 0.9508, 0.7852], ["B", 0.5886, 0.1664, 0.647], ["O", 0.7611, 0.9132, 0.6776], ["Si", 0.7042, 0.6062, 0.7079], ["B", 0.9117, 0.5921, 0.5964], ["O", 0.2026, 0.247, 0.4532], ["B", 0.3037, 0.4382, 0.9257], ["Si", 0.4923, 0.2152, 0.4588], ["N", 0.8827, 0.8743, 0.4397], ["O", 0.8492, 0.4358, 0.8955], ["O", 0.8351, 0.2146, 0.5975], ["O", 0.7983, 0.8774, 0.8986], ["O", 0.5795, 0.1657, 0.824], ["O", 0.1911, 0.366, 0.5857], ["O", 0.27, 0.8164, 0.527], ["Si", 0.7495, 0.3447, 0.8774], ["N", 0.577, 0.8176, 0.8991], ["N", 0.1793, 0.7457, 0.9074], ["B", 0.2926, 0.2029, 0.7658], ["O", 0.1528, 0.1005, 0.6882], ["O", 0.9012, 0.821, 0.9571], ["B", 0.0495, 0.8879, 0.7518], ["O", 0.2326, 0.1096, 0.7502], ["O", 0.3696, 0.5615, 0.5634], ["N", 0.6381, 0.4529, 0.8701], ["O", 0.0184, 0.2585, 0.5511], ["N", 0.1016, 0.4581, 0.5187], ["O", 0.037, 0.2804, 0.8902], ["O", 0.0174, 0.435, 0.9363], ["N", 0.8, 0.2789, 0.8391], ["B", 0.1634, 0.086, 0.9484], ["O", 0.0143, 0.5992, 0.6236], ["O", 0.2012, 0.9641, 0.4908], ["O", 0.2784, 0.2976, 0.6551], ["O", 0.3397, 0.0149, 0.5429], ["O", 0.471, 0.2053, 0.5554], ["B", 0.3451, 0.6445, 0.591], ["N", 0.7685, 0.666, 0.8613], ["O", 0.8827, 0.2443, 0.9616], ["O", 0.4101, 0.1886, 0.7723], ["O", 0.9364, 0.0306, 0.6652], ["O", 0.5811, 0.678, 0.7071], ["O", 0.3099, 0.5184, 0.7456], ["N", 0.1102, 0.6644, 0.9753], ["O", 0.5834, 0.2599, 0.4915], ["O", 0.219, 0.7488, 0.4521], ["O", 0.674, 0.4849, 0.7313], ["O", 0.2811, 0.1585, 0.5967], ["Si", 0.7654, 0.1688, 0.9473], ["O", 0.8308, 0.6866, 0.6074], ["N", 0.991, 0.038, 0.581], ["O", 0.7342, 0.5365, 0.5196], ["N", 0.0611, 0.2124, 0.6272], ["B", 0.4806, 0.5172, 0.5582], ["O", 0.3953, 0.896, 0.4268], ["O", 0.885, 0.6804, 0.7903], ["O", 0.6577, 0.5991, 0.9864], ["N", 0.4204, 0.3459, 0.8332], ["O", 0.0159, 0.0698, 0.8487], ["O", 0.396, 0.5648, 0.4612], ["O", 0.4881, 0.4264, 0.532], ["O", 0.9684, 0.8049, 0.7406], ["N", 0.4823, 0.2018, 0.665], ["Si", 0.1952, 0.434, 0.7567], ["B", 0.4624, 0.6322, 0.4819], ["N", 0.8859, 0.3661, 0.4238], ["N", 0.6841, 0.3335, 0.5613], ["O", 0.7547, 0.5911, 0.6647], ["N", 0.5141, 0.8054, 0.7679], ["O", 0.9712, 0.2609, 0.7617], ["B", 0.0352, 0.536, 0.5358], ["O", 0.1814, 0.6968, 0.7374], ["O", 0.1093, 0.5143, 0.7832], ["B", 0.5546, 0.6568, 0.6047], ["O", 0.3019, 0.5131, 0.9566], ["B", 0.7447, 0.6655, 0.6328], ["O", 0.6543, 0.8422, 0.8267], ["B", 0.0264, 0.298, 0.7287], ["B", 0.8964, 0.4512, 0.9314], ["Si", 0.9006, 0.6901, 0.8364], ["O", 0.8338, 0.488, 0.591], ["B", 0.6475, 0.9578, 0.6737], ["O", 0.643, 0.2414, 0.622], ["B", 0.6835, 0.3726, 0.7452], ["N", 0.659, 0.1561, 0.9836], ["N", 0.1481, 0.9197, 0.7262], ["Si", 0.8567, 0.1968, 0.7392], ["N", 0.2326, 0.6688, 0.8308], ["O", 0.4032, 0.4388, 0.9032], ["B", 0.3827, 0.2497, 0.6599], ["N", 0.4325, 0.3325, 0.4325], ["N", 0.8393, 0.824, 0.5302], ["N", 0.0343, 0.7757, 0.4997], ["O", 0.7153, 0.246, 0.9118], ["O", 0.777, 0.6973, 0.4641], ["O", 0.2157, 0.2064, 0.8497]]}, "structure_after_r2scan": {"lattice_angstrom": [[11.361, 0.0, 0.0], [0.0, 11.361, 0.0], [0.0, 0.0, 34.635]], "sites_fractional": [["Ge", 0.9832, 0.9873, 0.4317], ["Ge", 0.2807, 0.2701, 0.409], ["Ge", 0.9782, 0.4666, 0.406], ["Ge", 0.2756, 0.7859, 0.4075], ["Ge", 0.4798, 0.9907, 0.4038], ["Ge", 0.7837, 0.277, 0.4001], ["Ge", 0.4886, 0.4728, 0.4249], ["Ge", 0.7774, 0.7619, 0.4133], ["Ge", 0.1412, 0.3795, 0.3691], ["Ge", 0.3636, 0.1221, 0.3645], ["Ge", 0.1116, 0.8908, 0.3725], ["Ge", 0.3851, 0.621, 0.3736], ["Ge", 0.6152, 0.3809, 0.3689], ["Ge", 0.8907, 0.103, 0.3723], ["Ge", 0.6296, 0.8718, 0.3718], ["Ge", 0.8776, 0.6257, 0.3692], ["Ge", 0.0023, 0.2474, 0.3307], ["Ge", 0.2399, 0.9945, 0.3269], ["Ge", 0.0057, 0.7532, 0.3293], ["Ge", 0.2574, 0.5094, 0.3284], ["Ge", 0.4991, 0.2482, 0.3277], ["Ge", 0.7518, 0.0009, 0.3293], ["Ge", 0.5035, 0.7467, 0.33], ["Ge", 0.7487, 0.4993, 0.3287], ["Ge", 0.125, 0.125, 0.287], ["Ge", 0.375, 0.375, 0.287], ["Ge", 0.125, 0.625, 0.287], ["Ge", 0.375, 0.875, 0.287], ["Ge", 0.625, 0.125, 0.287], ["Ge", 0.875, 0.375, 0.287], ["Ge", 0.625, 0.625, 0.287], ["Ge", 0.875, 0.875, 0.287], ["Ge", 0.0, 0.0, 0.246], ["Ge", 0.25, 0.25, 0.246], ["Ge", 0.0, 0.5, 0.246], ["Ge", 0.25, 0.75, 0.246], ["Ge", 0.5, 0.0, 0.246], ["Ge", 0.75, 0.25, 0.246], ["Ge", 0.5, 0.5, 0.246], ["Ge", 0.75, 0.75, 0.246], ["Ge", 0.125, 0.375, 0.205], ["Ge", 0.375, 0.125, 0.205], ["Ge", 0.125, 0.875, 0.205], ["Ge", 0.375, 0.625, 0.205], ["Ge", 0.625, 0.375, 0.205], ["Ge", 0.875, 0.125, 0.205], ["Ge", 0.625, 0.875, 0.205], ["Ge", 0.875, 0.625, 0.205], ["Ge", 0.0, 0.25, 0.164], ["Ge", 0.25, 0.0, 0.164], ["Ge", 0.0, 0.75, 0.164], ["Ge", 0.25, 0.5, 0.164], ["Ge", 0.5, 0.25, 0.164], ["Ge", 0.75, 0.0, 0.164], ["Ge", 0.5, 0.75, 0.164], ["Ge", 0.75, 0.5, 0.164], ["Ge", 0.125, 0.125, 0.123], ["Ge", 0.375, 0.375, 0.123], ["Ge", 0.125, 0.625, 0.123], ["Ge", 0.375, 0.875, 0.123], ["Ge", 0.625, 0.125, 0.123], ["Ge", 0.875, 0.375, 0.123], ["Ge", 0.625, 0.625, 0.123], ["Ge", 0.875, 0.875, 0.123], ["Ge", 0.0047, 0.9963, 0.0829], ["Ge", 0.2486, 0.2507, 0.0775], ["Ge", 0.0014, 0.499, 0.0813], ["Ge", 0.2429, 0.7528, 0.0807], ["Ge", 0.4982, 0.0031, 0.0822], ["Ge", 0.7474, 0.2517, 0.0828], ["Ge", 0.4994, 0.4962, 0.0812], ["Ge", 0.7509, 0.7515, 0.0833], ["Ge", 0.1041, 0.3699, 0.0335], ["Ge", 0.3949, 0.1368, 0.0379], ["Ge", 0.1207, 0.8801, 0.0367], ["Ge", 0.3537, 0.6081, 0.0413], ["Ge", 0.6125, 0.3592, 0.04], ["Ge", 0.8652, 0.1103, 0.0465], ["Ge", 0.6256, 0.8725, 0.0422], ["Ge", 0.8785, 0.6336, 0.0434], ["Ge", 0.9762, 0.2148, 0.9978], ["Ge", 0.2894, 0.977, 0.0035], ["Ge", 0.9801, 0.7581, 0.9952], ["Ge", 0.1948, 0.5351, 0.9955], ["Ge", 0.5165, 0.2436, 0.9856], ["Ge", 0.7274, 0.0155, 0.0016], ["Ge", 0.4773, 0.7533, 0.0105], ["Ge", 0.7463, 0.5044, 0.0104], ["O", 0.7414, 0.2882, 0.727], ["B", 0.5887, 0.8429, 0.7889], ["O", 0.0866, 0.3598, 0.7218], ["O", 0.4156, 0.6709, 0.6106], ["B", 0.6997, 0.2397, 0.5942], ["Si", 0.6933, 0.4636, 0.5648], ["N", 0.3979, 0.6991, 0.78], ["B", 0.8191, 0.8922, 0.9344], ["Si", 0.2021, 0.7719, 0.8617], ["B", 0.2501, 0.2004, 0.4814], ["Si", 0.6783, 0.2131, 0.8092], ["B", 0.9942, 0.9048, 0.5875], ["Si", 0.4616, 0.4341, 0.8634], ["O", 0.522, 0.8922, 0.6913], ["O", 0.1843, 0.353, 0.9202], ["O", 0.9177, 0.8148, 0.8424], ["O", 0.9846, 0.5868, 0.8477], ["N", 0.5475, 0.6794, 0.4951], ["O", 0.6527, 0.9221, 0.7647], ["Si", 0.9418, 0.1516, 0.5856], ["O", 0.1158, 0.7484, 0.6625], ["B", 0.0632, 0.3509, 0.9145], ["Si", 0.4765, 0.7793, 0.7154], ["O", 0.1697, 0.4256, 0.8468], ["O", 0.0953, 0.1294, 0.9795], ["B", 0.1315, 0.6944, 0.938], ["N", 0.7922, 0.4954, 0.9589], ["Si", 0.3595, 0.6671, 0.8266], ["N", 0.2185, 0.2157, 0.5205], ["O", 0.6122, 0.6954, 0.6259], ["Si", 0.0747, 0.1466, 0.8741], ["Si", 0.0037, 0.1183, 0.6672], ["Si", 0.1765, 0.7782, 0.7039], ["B", 0.2566, 0.916, 0.5188], ["N", 0.0245, 0.7876, 0.5874], ["O", 0.3847, 0.857, 0.9889], ["Si", 0.0058, 0.9239, 0.8307], ["B", 0.687, 0.566, 0.9508], ["B", 0.4505, 0.8051, 0.88], ["Si", 0.6634, 0.5931, 0.4852], ["Si", 0.1717, 0.2361, 0.6141], ["O", 0.6267, 0.503, 0.4488], ["O", 0.942, 0.2171, 0.6974], ["O", 0.7477, 0.1153, 0.7799], ["N", 0.3538, 0.7888, 0.8576], ["N", 0.5593, 0.5351, 0.5799], ["Si", 0.0842, 0.6837, 0.6208], ["B", 0.1523, 0.0266, 0.7225], ["O", 0.1373, 0.8839, 0.8428], ["Si", 0.9502, 0.7334, 0.5463], ["Si", 0.3113, 0.1343, 0.5509], ["Si", 0.1565, 0.79, 0.4885], ["Si", 0.6751, 0.7922, 0.8713], ["O", 0.767, 0.6738, 0.7312], ["Si", 0.107, 0.3069, 0.5397], ["O", 0.1098, 0.0723, 0.912], ["B", 0.8134, 0.9801, 0.6874], ["O", 0.6118, 0.0451, 0.654], ["N", 0.797, 0.04, 0.7238], ["N", 0.2116, 0.294, 0.7817], ["B", 0.673, 0.5556, 0.88], ["Si", 0.2934, 0.6486, 0.745], ["Si", 0.8764, 0.7821, 0.4847], ["N", 0.3299, 0.7467, 0.7079], ["O", 0.3571, 0.1433, 0.4735], ["Si", 0.242, 0.3113, 0.8304], ["Si", 0.5359, 0.2845, 0.5358], ["N", 0.7943, 0.0069, 0.9516], ["N", 0.5953, 0.3049, 0.7774], ["O", 0.2512, 0.0152, 0.9557], ["O", 0.6386, 0.5899, 0.9169], ["O", 0.5469, 0.0977, 0.4349], ["O", 0.4366, 0.5653, 0.846], ["O", 0.2083, 0.6417, 0.6026], ["B", 0.856, 0.7094, 0.7543], ["B", 0.7242, 0.0117, 0.7568], ["Si", 0.1062, 0.5414, 0.8273], ["N", 0.9453, 0.5871, 0.5559], ["Si", 0.4731, 0.2467, 0.7999], ["O", 0.9975, 0.9418, 0.7843], ["B", 0.561, 0.1531, 0.648], ["O", 0.731, 0.8975, 0.6774], ["Si", 0.674, 0.5919, 0.7085], ["B", 0.8879, 0.5683, 0.5977], ["O", 0.1883, 0.2398, 0.4497], ["B", 0.2812, 0.4258, 0.925], ["Si", 0.4783, 0.2031, 0.458], ["N", 0.8763, 0.8592, 0.4408], ["O", 0.8257, 0.4252, 0.8947], ["O", 0.8081, 0.1893, 0.5965], ["O", 0.7738, 0.8628, 0.899], ["O", 0.555, 0.1526, 0.8248], ["O", 0.1602, 0.3403, 0.583], ["O", 0.2574, 0.7929, 0.5235], ["Si", 0.728, 0.3332, 0.8759], ["N", 0.5513, 0.8055, 0.897], ["N", 0.1547, 0.7392, 0.9054], ["B", 0.2645, 0.1855, 0.7666], ["O", 0.1254, 0.0808, 0.6879], ["O", 0.8872, 0.8082, 0.9559], ["B", 0.0171, 0.8745, 0.7518], ["O", 0.2041, 0.0946, 0.7499], ["O", 0.3453, 0.5391, 0.5639], ["N", 0.6142, 0.4386, 0.8691], ["O", 0.9924, 0.2238, 0.5489], ["N", 0.0659, 0.4274, 0.516], ["O", 0.014, 0.2666, 0.8914], ["O", 0.9924, 0.4271, 0.9357], ["N", 0.777, 0.2678, 0.8373], ["B", 0.1501, 0.0755, 0.9484], ["O", 0.991, 0.5755, 0.6243], ["O", 0.1765, 0.9375, 0.4885], ["O", 0.2493, 0.2777, 0.6523], ["O", 0.3175, 0.9953, 0.5392], ["O", 0.4454, 0.1855, 0.5529], ["B", 0.3214, 0.62, 0.5925], ["N", 0.7424, 0.6525, 0.8609], ["O", 0.8708, 0.2346, 0.9603], ["O", 0.3824, 0.1704, 0.773], ["O", 0.9077, 0.0124, 0.665], ["O", 0.5499, 0.6611, 0.7055], ["O", 0.2802, 0.5024, 0.7463], ["N", 0.099, 0.657, 0.9745], ["O", 0.5666, 0.2456, 0.4913], ["O", 0.1998, 0.7309, 0.4483], ["O", 0.6436, 0.4696, 0.731], ["O", 0.2541, 0.1357, 0.5939], ["Si", 0.7541, 0.1578, 0.9457], ["O", 0.8083, 0.6644, 0.6074], ["N", 0.9587, 0.0082, 0.5796], ["O", 0.7174, 0.5184, 0.5206], ["N", 0.0345, 0.1855, 0.6254], ["B", 0.4566, 0.4955, 0.5587], ["O", 0.3832, 0.8866, 0.4263], ["O", 0.8621, 0.6613, 0.7902], ["O", 0.6372, 0.6041, 0.9858], ["N", 0.3947, 0.331, 0.8327], ["O", 0.9904, 0.0549, 0.8501], ["O", 0.3895, 0.5593, 0.4594], ["O", 0.4656, 0.4084, 0.531], ["O", 0.936, 0.7913, 0.7407], ["N", 0.4558, 0.1909, 0.6658], ["Si", 0.1665, 0.4163, 0.7573], ["B", 0.4569, 0.6265, 0.4801], ["N", 0.8878, 0.3579, 0.4257], ["N", 0.6603, 0.3136, 0.5613], ["O", 0.7313, 0.5768, 0.6659], ["N", 0.4889, 0.7888, 0.7674], ["O", 0.9449, 0.2434, 0.7607], ["B", 0.0058, 0.5056, 0.5353], ["O", 0.1524, 0.6808, 0.7388], ["O", 0.0794, 0.4951, 0.7838], ["B", 0.5313, 0.6351, 0.6052], ["O", 0.2856, 0.5047, 0.9552], ["B", 0.7217, 0.6472, 0.6334], ["O", 0.6335, 0.8295, 0.8256], ["B", 0.0007, 0.2803, 0.7277], ["B", 0.8712, 0.444, 0.9305], ["Si", 0.8752, 0.6756, 0.8362], ["O", 0.8092, 0.465, 0.5925], ["B", 0.6175, 0.9427, 0.674], ["O", 0.6179, 0.2269, 0.6227], ["B", 0.6559, 0.3578, 0.7449], ["N", 0.6501, 0.1464, 0.9824], ["N", 0.1177, 0.903, 0.7268], ["Si", 0.8287, 0.182, 0.7388], ["N", 0.2077, 0.6519, 0.8299], ["O", 0.379, 0.4204, 0.9024], ["B", 0.3553, 0.2351, 0.6589], ["N", 0.4251, 0.322, 0.4306], ["N", 0.826, 0.7993, 0.5293], ["N", 0.0201, 0.7438, 0.4994], ["O", 0.7008, 0.2325, 0.9105], ["O", 0.7737, 0.6776, 0.4629], ["O", 0.1911, 0.191, 0.8506]]}, "definitions": "The barrier for holes is the channel's valence edge less the insulator's, and that for electrons is the insulator's conduction edge less the channel's. By our own rule, the glass's valence edge passes over one filled level for every 20 anions, which in oxides usually puts it 0.2 to 0.7 eV under the highest, and with nitrogen can put it further. Its conduction edge passes over up to as many empty levels that are spread over fewer than ten atoms.", "notes_on_the_results": {"why_null": "Most of this design's stacks have no gap, so charge can cross their interfaces and pin the line-up. The mean barriers are left null, as are those of each stack with no gap."}, "run_times": ["r²SCAN and HSE06 on the channel's crystal in our DFT code (8 atoms): 44 s on 16 vCPUs (Intel Xeon).", "melt, quench and vibrations of the glass with PET-MAD, 6 runs (126 atoms): 2,983 to 3,091 s each on 4 vCPUs (AMD EPYC).", "r²SCAN relaxation of the glass in our DFT code, 6 runs (126 atoms): 103 to 476 s each on 16 vCPUs (AMD EPYC).", "levels of the glass in our DFT code, once with HSE06 and twice with dielectric-dependent PBE0, 6 runs (126 atoms): 282 to 423 s each on 16 vCPUs (AMD EPYC, Intel Xeon).", "melt and quench of the insulator on the channel with PET-MAD, 10 runs (263 atoms): 707 to 1,778 s each on 16 vCPUs (AMD EPYC, Intel Xeon).", "r²SCAN relaxation of the stack in our DFT code, 10 runs (263 atoms): 306 to 1,184 s each on 16 vCPUs (AMD EPYC, Intel Xeon)."]}